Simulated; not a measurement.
{"series": "Permittivity and gap: rutile TiO₂ with 4 Ga for Ti in 8 formula units, made neutral, in the lowest arrangement found, stress-free", "what_changes": "what makes it neutral", "about": "These values are gathered from the members' own records, and the series may have further members that aren't given here. A pair of members is compared in the methods that have both. The methods disagree on it if two put it in opposite orders, each by more than any stated margin, and it's otherwise too close to tell if one is within that margin. Signs are counted likewise. A percentage is null where the mean size is within the margin. Agreement between methods doesn't show that they're right.", "quantities": [{"quantity": "1000 over the mean static permittivity", "methods_and_checks": ["DFT in VASP at 0 K, in small ordered cells, from structures that the learned potential PET-MAD proposed. Each functional has its own relaxations. A ferroelectric cell's permittivity is that of one frozen domain. So a dopant or strain that makes it more polar can lower it here, and yet raise it at room temperature, by bringing the Curie point nearer. No such permittivity has a check against measurements. Of the checks against measurements that bear on such cells, r²SCAN+rVV10 passed 1 and missed 3, as the members' records say. It missed the check of changes with doping and alloying. A doped cell is one arrangement in one shape of cell, either of which can decide the sign of a change. Undoped rutile TiO₂ is much too soft here. Its permittivity in r²SCAN+rVV10 is about 270 along a and 440 along c, against a measured 90 and 167 at room temperature, and 115 and 251 at 4 K (Samara and Peercy). So it probably turns polar too readily with strain or dopants. In PBEsol even the stress-free crystal distorts, by its vibration at (½, ½, ¼), which the real one doesn't."], "members": [{"member": "2 O vacancies", "note": "As the cell repeats, its added Ga atoms form an endless network of sites under 4.7 Å apart. By formal charges, its ions' shifts give a polarisation in µC/cm² of 8.9 in r²SCAN+rVV10, 9.6 in PBEsol and 8.9 in the LDA. Its own record lists a doubt.", "r²SCAN+rVV10": 36.2, "PBEsol": 34.4, "LDA": 36.0}, {"member": "4 Sb for Ti", "note": "As the cell repeats, its added Ga and Sb atoms form an endless network of sites under 4.7 Å apart. Its own record lists a doubt.", "r²SCAN+rVV10": 81.4, "PBEsol": 75.1, "LDA": 79.1}, {"member": "4 Ta for Ti", "note": "As the cell repeats, its added Ga and Ta atoms form an endless network of sites under 4.7 Å apart.", "r²SCAN+rVV10": 33.4, "PBEsol": 30.8, "LDA": 32.8}], "agreement": {"margin": 0.7, "all methods": {"on_each_member's_sign": {"agree": 3, "disagree": 0}, "on_each_pair's_order": {"agree": 3, "disagree": 0}}, "PBEsol against r²SCAN+rVV10": {"on_each_member's_sign": {"agree": 3, "disagree": 0}, "on_each_pair's_order": {"agree": 3, "disagree": 0}, "mean_difference": -3.57, "mean_absolute_difference_as_percent_of_the_mean_size": 7.1, "mean_absolute_difference_in_changes_between_members_as_percent_of_their_mean_size": 9.4}, "LDA against r²SCAN+rVV10": {"on_each_member's_sign": {"agree": 3, "disagree": 0}, "on_each_pair's_order": {"agree": 3, "disagree": 0}, "mean_difference": -1.03, "mean_absolute_difference_as_percent_of_the_mean_size": 2.1, "mean_absolute_difference_in_changes_between_members_as_percent_of_their_mean_size": 4.4}}}, {"quantity": "the permittivity between fields of ±1 MV/cm along the most polarisable axis", "methods_and_checks": ["DFT in VASP at 0 K, in small ordered cells, from structures that the learned potential PET-MAD proposed. Each functional has its own relaxations. Of the checks against measurements that bear on such cells, r²SCAN+rVV10 passed none and missed 1, as the members' records say. A doped cell is one arrangement in one shape of cell, either of which can decide the sign of a change."], "members": [{"member": "2 O vacancies", "note": "As the cell repeats, its added Ga atoms form an endless network of sites under 4.7 Å apart. Its own record lists a doubt.", "r²SCAN+rVV10": 30.0, "PBEsol": 32.3, "LDA": 30.3}, {"member": "4 Sb for Ti", "note": "As the cell repeats, its added Ga and Sb atoms form an endless network of sites under 4.7 Å apart. Its own record lists a doubt.", "r²SCAN+rVV10": 13.0, "PBEsol": 14.5, "LDA": 13.6}, {"member": "4 Ta for Ti", "note": "As the cell repeats, its added Ga and Ta atoms form an endless network of sites under 4.7 Å apart.", "r²SCAN+rVV10": 34.2, "PBEsol": 36.2, "LDA": 33.9}], "agreement": {"margin": 1.0, "all methods": {"on_each_member's_sign": {"agree": 3, "disagree": 0}, "on_each_pair's_order": {"agree": 3, "disagree": 0}}, "PBEsol against r²SCAN+rVV10": {"on_each_member's_sign": {"agree": 3, "disagree": 0}, "on_each_pair's_order": {"agree": 3, "disagree": 0}, "mean_difference": 1.93, "mean_absolute_difference_as_percent_of_the_mean_size": 7.5, "mean_absolute_difference_in_changes_between_members_as_percent_of_their_mean_size": 3.8}, "LDA against r²SCAN+rVV10": {"on_each_member's_sign": {"agree": 3, "disagree": 0}, "on_each_pair's_order": {"agree": 3, "disagree": 0}, "mean_difference": 0.2, "mean_absolute_difference_as_percent_of_the_mean_size": 1.6, "mean_absolute_difference_in_changes_between_members_as_percent_of_their_mean_size": 4.2}}}, {"quantity": "the gap, in eV", "methods_and_checks": ["DFT in VASP at 0 K, in small ordered cells, from structures that the learned potential PET-MAD proposed. Each functional has its own relaxations, but for the hybrids and any G₀W₀, which are on the r²SCAN+rVV10 structures. Of the checks against measurements that bear on such cells, HSE06 passed 1 and missed none, as the members' records say. A doped cell is one arrangement in one shape of cell, either of which can decide the sign of a change."], "members": [{"member": "2 O vacancies", "note": "As the cell repeats, its added Ga atoms form an endless network of sites under 4.7 Å apart. Its own record lists a doubt.", "r²SCAN+rVV10": 2.71, "PBEsol": 2.28, "LDA": 2.27, "HSE06": 3.98, "dielectric-dependent hybrid": 4.11}, {"member": "4 Sb for Ti", "note": "As the cell repeats, its added Ga and Sb atoms form an endless network of sites under 4.7 Å apart. Its own record lists a doubt.", "r²SCAN+rVV10": 1.86, "PBEsol": 0.98, "LDA": 1.25, "HSE06": 3.05, "dielectric-dependent hybrid": 3.46}, {"member": "4 Ta for Ti", "note": "As the cell repeats, its added Ga and Ta atoms form an endless network of sites under 4.7 Å apart.", "r²SCAN+rVV10": 2.91, "PBEsol": 2.33, "LDA": 2.3, "HSE06": 4.04, "dielectric-dependent hybrid": 4.24}], "agreement": {"margin": 0.02, "all methods": {"on_each_member's_sign": {"agree": 3, "disagree": 0}, "on_each_pair's_order": {"agree": 3, "disagree": 0}}, "PBEsol against r²SCAN+rVV10": {"on_each_member's_sign": {"agree": 3, "disagree": 0}, "on_each_pair's_order": {"agree": 3, "disagree": 0}, "mean_difference": -0.63, "mean_absolute_difference_as_percent_of_the_mean_size": 25.3, "mean_absolute_difference_in_changes_between_members_as_percent_of_their_mean_size": 42.9}, "LDA against r²SCAN+rVV10": {"on_each_member's_sign": {"agree": 3, "disagree": 0}, "on_each_pair's_order": {"agree": 3, "disagree": 0}, "mean_difference": -0.553, "mean_absolute_difference_as_percent_of_the_mean_size": 22.2, "mean_absolute_difference_in_changes_between_members_as_percent_of_their_mean_size": 16.2}, "HSE06 against r²SCAN+rVV10": {"on_each_member's_sign": {"agree": 3, "disagree": 0}, "on_each_pair's_order": {"agree": 3, "disagree": 0}, "mean_difference": 1.2, "mean_absolute_difference_as_percent_of_the_mean_size": 48.0, "mean_absolute_difference_in_changes_between_members_as_percent_of_their_mean_size": 13.3}, "dielectric-dependent hybrid against r²SCAN+rVV10": {"on_each_member's_sign": {"agree": 3, "disagree": 0}, "on_each_pair's_order": {"agree": 3, "disagree": 0}, "mean_difference": 1.44, "mean_absolute_difference_as_percent_of_the_mean_size": 57.9, "mean_absolute_difference_in_changes_between_members_as_percent_of_their_mean_size": 25.7}}}]}